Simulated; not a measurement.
{"formula": "MoO2(OH)2·H2O", "space_group": "Pc", "property": "relaxed structure and formation energy", "method": {"name": "r²SCAN+rVV10", "program": "dft", "known_error": "On layered crystals in our tests, it missed measured formation enthalpies by 0.08 eV per atom and volumes by 1.9% on average. Its competing phases and elements may have used any of our builds. Put on one zero, their energies agreed within 0.13 meV per atom in nine of ten, but about one magnetic run in fifty ended in another state."}, "notes": ["A learned potential took the relaxation's first steps, and DFT finished it. No distortion of lower symmetry was looked for, except any that an order of spins or orbitals brings, so the crystal may be unstable against one.", "The hull is built from a list of measured and predicted phases of these elements, in the same method. Most of those were relaxed by a learned potential and then loosely by DFT, which in a few left the potential's cell as it was.", "In our tests the cohesive energies of 22 transition metals missed by 0.4 eV per atom on average, and a compound carries its elements' errors in proportion.", "The formation energy leaves out zero-point energy, which matters with so much hydrogen.", "A label such as O1 counts that element's sites, in the structure's order.", "The formation energy is relative to bcc Mo, O₂ molecules and H₂ molecules.", "The gap in r²SCAN+rVV10 is typically 20 to 30% too narrow, by our tests."], "values": {"formation_energy_eV_per_atom": -1.434, "energy_above_hull_meV_per_atom": 50, "cohesive_energy_eV_per_atom": 4.39, "band_gap_eV": 2.94, "gap_is_direct": false, "least_direct_gap_eV": 3.0, "density_g_per_cm3": 3.03, "volume_Å3_per_atom": 9.85, "magnetic_order": "none", "dimensions_of_bonding": 2, "is_polar": true, "nearest_neighbours_Å": {"O–H": 0.98, "Mo–O": 1.73}, "neighbours": {"Mo": "6 O (4 at 1.73 to 1.92 and 2 at 2.21 to 2.27 Å) [MoO₆ octahedron, uneven bonds, angles 75 to 106°]", "O1 and O5": "2 Mo (1 at 1.73 to 1.74 and 1 at 2.21 to 2.27 Å) (168 to 176° apart)", "O2 and O4": "1 H at 0.98 to 1.01 Å and 1 Mo at 1.88 to 1.92 Å", "O3": "2 H at 0.98 Å (110° apart)", "H1 and H2": "1 O at 0.98 to 1.01 Å, facing 1 O at 1.60 to 1.73 Å (O–H···O 145 to 171°)", "H3 and H4": "1 O at 0.98 Å, facing 1 O at 1.80 to 1.86 Å (O–H···O 163°)"}, "shortest_distances_of_other_pairs_Å": {"Mo–Mo": 3.94}, "lowest_mixture_of_other_formulas": [{"formula": "H2O", "space_group": "R-3", "share_of_atoms": 0.6, "formation_energy_eV_per_atom": -1.067, "structure_is_from": "the Materials Project"}, {"formula": "MoO3", "space_group": "P2_1/c", "share_of_atoms": 0.4, "formation_energy_eV_per_atom": -2.093, "structure_is_from": "the Materials Project"}], "energy_above_that_mixture_meV_per_atom": 43}, "measured": ["Measured on MoO3(H2O)2 (P21/c): density 3.12 g/cm³.", "Measured on H2MoO4(H2O) (P21/c): density 3.124 g/cm³ (288 K).", "Measured on H2MoO4(H2O)1 (P21/c): density 3.124 g/cm³ (given as specific gravity).", "Measured on H2MoO4(H2O) (P21/c): formation enthalpy -331.4 kcal/mol (298 K, yellow form).", "Measured on H2MoO4(H2O) (P21/c): formation enthalpy -1360 kJ/mol (298.15 K, yellow form).", "Measured on MoO3(H2O)2 (P21/c): formation enthalpy -1360 kJ/mol."], "structure": {"cell": {"a": 6.501, "b": 3.972, "c": 7.843, "beta": 103.36}, "sites": [["Mo", "2a", 0, 0.0473, 0], ["O", "2a", 0.0082, 0.479, 0.026], ["O", "2a", 0.2876, 0.037, 0.5986], ["O", "2a", 0.548, 0.4636, 0.1917], ["O", "2a", 0.7117, 0.079, 0.4832], ["O", "2a", 0.9881, 0.005, 0.7777], ["H", "2a", 0.3838, 0.1658, 0.1232], ["H", "2a", 0.4473, 0.3593, 0.7043], ["H", "2a", 0.6128, 0.3681, 0.307], ["H", "2a", 0.6777, 0.2232, 0.5746]], "relaxed_in": "r²SCAN+rVV10", "before_relaxation": {"source": "a calculated one from the Alexandria database", "space_group": "Pc", "cell": {"a": 6.849, "b": 3.996, "c": 8.027, "beta": 104.75}, "sites": [["Mo", "2a", 0, 0.0239, 0], ["O", "2a", 0.0083, 0.463, 0.028], ["O", "2a", 0.2809, 0.0536, 0.6009], ["O", "2a", 0.5315, 0.4428, 0.1713], ["O", "2a", 0.7182, 0.1038, 0.4738], ["O", "2a", 0.987, 0.0016, 0.7778], ["H", "2a", 0.3755, 0.1521, 0.1196], ["H", "2a", 0.4361, 0.3704, 0.6772], ["H", "2a", 0.601, 0.3653, 0.289], ["H", "2a", 0.6818, 0.2476, 0.5619]]}}, "notes_on_the_results": {"notes": ["Through its 6 O, Mo shares corners with 4 Mo (Mo–O–Mo 168 to 176°).", "The strongest bonds, judged by their lengths, form layers and separate H₂O groups, and the shortest contact between those is O–H at 1.60 Å. Between atoms other than H it is O–O at 2.60 Å.", "The crystal lies 50 meV per atom above another structure of this formula, one from the Materials Project in space group P2_1/c. That structure has a formation energy of −1.485 eV per atom and 9.2 Å³ per atom, and is listed with 160 atoms in its primitive cell. On its own mesh of k-points, that structure's gap is 2.2 eV in r²SCAN+rVV10.", "The MoO₃ in the mixture lies 22 meV per atom below a measured form, which is in space group Pnma (COD 9014987).", "No moments survive from a start with parallel spins.", "The band gap is indirect, from the zone-boundary point k = (0.5, 0.5, 0) to a point near k = (0, 0.05, 0). The least direct gap lies at a point near k = (0.5, 0.05, 0). Here k is in the reciprocal axes of the conventional cell."]}, "run_times": {"relaxation_and_ground_state": ["The learned potential PET-MAD, first guess at the structure, which DFT may not use (20 atoms): 14 s on 4 vCPUs (AMD EPYC).", "r²SCAN+rVV10 single point (20 atoms, 48 k-points, spin-polarised): 6 s on 16 vCPUs (Intel Xeon).", "r²SCAN+rVV10 relaxation, 2 runs (20 atoms): 12 s (48 k-points, 11 steps) and 13 s (200 k-points, 2 steps) on 16 vCPUs (Intel Xeon).", "r²SCAN+rVV10 single point with band energies, 2 runs (20 atoms, 48 k-points): 6 s (bands at 36 k-points) and 14 s (bands at 121 k-points) on 16 vCPUs (Intel Xeon).", "Together these used 15 vCPU-minutes."]}}